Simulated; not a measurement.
{"material": "P6₄22 TaSi₂(0001) on I4/m Ti₅Se₄(110)", "family": "joints between two conductors", "design": {"substrate": "Ti5Se4", "film": "TaSi2", "fit": 1}, "method": "One abrupt interface between two stoichiometric slabs in vacuum, at 0 K, with the film strained to the substrate. Indices are on the axes of each space group's standard setting. Each crystal was relaxed beforehand in r²SCAN+rVV10 in VASP. The learned potential PET-MAD ranked its faces and endings, and with D3 chose the arrangement, and but for magnetic metals and some other magnets set the film's thinning and inner displacements and each slab's far face, which DFT holds as they are. r²SCAN+rVV10 in our DFT code (PAW, 480 eV, dipole correction) relaxed up to 6 Å on each side of the interface, and the same atoms of each slab alone, for up to three pairs of endings. The values are those of the pair with the highest work of separation less the cost of its two cuts, which is the potential's less what the bare slabs gain in DFT.", "check_against_measurements": {"summary": "The works were compared with published values for 30 pairs. The 6 pairs of solid elements, whose values rest on estimated surface energies, were 0.27 J/m² off (root mean square), but the 24 of a metal on a carbide, nitride or boride, mostly measured as liquid drops and then raised by 28% (the median by which the solid metals' calculated surface energies exceed their liquids' measured surface tensions), were 1.3 J/m² too high on average, and their differences hardly beat predicting none (1.15 against 1.26 J/m²). The work functions of 41 faces, nearly all of elements, were 0.31 eV off, and 0.11 eV too low on average. Works between other compounds, and the distance, are unchecked. About a fifth of the library was added after this comparison: most of its magnets, ordered alloys and semimetals, every crystal of over 24 atoms, and those with Pr, Nd or a noble gas.", "properties": {"work of separation": {"bar": "missed, with an error in a change of 1.18 J/m², against a bar of 0.45 and 1.44 for predicting no change", "least_change_taken_as_resolved": "1.45 J/m²"}, "contact potential": {"bar": "missed, with an error in a change of 0.41 eV, against a bar of 0.30 and 0.82 for predicting no change", "least_change_taken_as_resolved": "0.45 eV"}}}, "warnings": ["Nothing tests how far the two crystals would react in time, or whether this interface could be grown. Other faces, endings or oxygen contents can give very different values."], "substrate": {"formula": "Ti5Se4", "space_group": "I4/m", "lattice_lengths_A": [9.658, 9.658, 3.485], "face": "(110)", "cells_in_the_ending": 1, "outer_planes_before_relaxing": "TiSe, Se at 0.8 Å, Ti at 1.8 Å, Ti at 2.3 Å", "on_the_relaxed_bare_face": "each element's outermost atom lies at a depth of 0.0 Å for Se and 0.3 Å for Ti", "bare_work_function_eV": 3.62}, "film": {"formula": "TaSi2", "space_group": "P6_422", "lattice_lengths_A": [4.767, 4.767, 6.553], "face": "(0001)", "cells_in_the_ending": 1, "outer_planes_before_relaxing": "TaSi₂, TaSi₂ at 2.2 Å", "on_the_relaxed_bare_face": "each element's outermost atom lies at a depth of 0.0 Å for Si and 0.2 Å for Ta", "note": "The lattice lengths are the unstrained crystal's, and the bare levels the strained film's.", "bare_work_function_eV": 4.36}, "fit": "7 cells of TaSi₂(0001) on 6 of Ti₅Se₄(110), with [1-100] along [1-13], in 142.8 Å² and 234 atoms; the film is strained by +4.2% and −0.6% in the plane and −0.5% along its normal", "values": {"work_of_separation_J_per_m2": 1.93, "shortest_distance_across_A": 2.46, "contact_potential_eV": 0.74}, "standard_errors": {}, "definitions": {"work_of_separation_J_per_m2": "The energy to part the interface into two relaxed slabs, with the film still strained.", "shortest_distance_across_A": "The shortest distance between an atom of the substrate and one of the film.", "contact_potential_eV": "The film's work function less the substrate's, on the bare faces that join."}, "search": ["the learned potential PET-MAD, with D3's dispersion, relaxed 32 placings, and has a work of separation of 2.07 J/m² for this one", "Ti₅Se₄ ends, before relaxing and in one cell of its face, in TiSe, Se at 0.8 Å, Ti at 1.8 Å, Ti at 2.3 Å", "TaSi₂ ends, before relaxing and in one cell of its face, in TaSi₂, TaSi₂ at 2.2 Å", "TaSi₂ is chiral, and the search may have laid it in either hand"], "other_endings": [], "bonding": "shortest distance across 2.46 Å (Si–Ti, the film's atom first); contacts within 1.17 times their covalent radii and 0.7 Å of both atoms' shortest: Si–Ti 8.4 per nm² at 2.46–3.02 Å, Ta–Se 5.6 per nm² at 2.59–3.37 Å, Si–Se 0.7 per nm² at 2.66 Å, Ta–Ti 4.2 per nm² at 2.69–3.20 Å", "structure": {"cell_A": [[5.227, 6.829, 0.0], [-15.681, 6.829, 0.0], [0.0, 0.0, 38.4]], "symbols": "Se Ti Se Ti Ti Ti Se Ti Se Se Ti Se Ti Ti Ti Se Ti Se Se Ti Se Ti Ti Ti Se Ti Se Se Ti Se Ti Ti Ti Se Ti Se Se Ti Se Ti Ti Ti Se Ti Se Se Ti Se Ti Ti Ti Se Ti Se Se Ti Se Ti Ti Ti Se Ti Se Se Ti Se Ti Ti Ti Se Ti Se Se Ti Se Ti Ti Ti Se Ti Se Se Ti Se Ti Ti Ti Se Ti Se Se Ti Se Ti Ti Ti Se Ti Se Se Ti Se Ti Ti Ti Se Ti Se Ta Si Si Ta Si Si Ta Si Si Ta Si Si Ta Si Si Ta Si Si Ta Si Si Ta Si Si Ta Si Si Ta Si Si Ta Si Si Ta Si Si Ta Si Si Ta Si Si Ta Si Si Ta Si Si Ta Si Si Ta Si Si Ta Si Si Ta Si Si Ta Si Si Ta Si Si Ta Si Si Ta Si Si Ta Si Si Ta Si Si Ta Si Si Ta Si Si Ta Si Si Ta Si Si Ta Si Si Ta Si Si Ta Si Si Ta Si Si Ta Si Si Ta Si Si Ta Si Si Ta Si Si Ta Si Si Ta Si Si Ta Si Si Ta Si Si", "substrate_atoms": 108, "positions_from_the_learned_potential_A": [[-8.71, 8.29, 6.96], [-13.94, 6.42, 7.27], [-10.45, 11.42, 7.71], [-10.45, 9.07, 8.74], [-8.71, 6.84, 9.24], [-8.71, 11.47, 9.65], [-8.71, 9.1, 10.67], [-10.45, 7.28, 11.4], [-10.45, 12.19, 11.45], [-10.42, 8.28, 13.75], [-10.44, 13.21, 13.78], [-8.64, 11.36, 14.44], [-8.64, 9.0, 15.64], [-10.49, 6.83, 15.99], [-10.43, 11.4, 16.23], [-10.56, 9.1, 17.35], [-8.95, 7.52, 18.49], [-8.78, 12.14, 18.01], [-5.23, 8.29, 6.96], [-10.46, 6.42, 7.27], [-6.97, 11.42, 7.71], [-6.97, 9.07, 8.74], [-5.23, 6.84, 9.24], [-10.45, 4.64, 9.65], [-5.23, 9.1, 10.67], [-6.97, 7.28, 11.4], [-12.2, 5.36, 11.45], [-6.96, 8.23, 13.83], [-12.17, 6.38, 13.79], [-5.21, 11.37, 14.55], [-5.28, 9.0, 15.69], [-7.01, 6.84, 16.13], [-6.95, 11.43, 16.41], [-6.98, 9.11, 17.76], [-5.18, 7.3, 18.47], [-10.65, 5.53, 18.28], [-1.74, 8.29, 6.96], [-6.97, 6.42, 7.27], [-8.71, 4.59, 7.71], [-3.48, 9.07, 8.74], [-1.74, 6.84, 9.24], [-6.97, 4.64, 9.65], [-1.74, 9.1, 10.67], [-3.48, 7.28, 11.4], [-8.71, 5.36, 11.45], [-3.5, 8.29, 13.81], [-8.71, 6.35, 13.85], [-6.99, 4.56, 14.65], [-1.7, 8.99, 15.63], [-3.49, 6.82, 16.03], [-8.79, 4.63, 16.54], [-3.45, 9.04, 17.52], [-1.48, 7.13, 18.47], [-7.01, 5.3, 18.3], [1.74, 8.29, 6.96], [-3.49, 6.42, 7.27], [-5.23, 4.59, 7.71], [-0.0, 9.07, 8.74], [1.74, 6.84, 9.24], [-3.48, 4.64, 9.65], [-3.49, 2.27, 10.67], [-0.0, 7.28, 11.4], [-5.23, 5.36, 11.45], [-0.02, 8.28, 13.77], [-5.23, 6.35, 13.85], [-3.51, 4.56, 14.56], [-3.51, 2.17, 15.55], [0.05, 6.8, 16.02], [-5.23, 4.58, 16.51], [0.12, 9.0, 17.57], [1.99, 7.14, 18.29], [-3.43, 5.35, 18.19], [-12.2, 8.29, 6.96], [3.48, 6.42, 7.27], [1.74, 4.59, 7.71], [-13.94, 9.07, 8.74], [-12.2, 6.84, 9.24], [3.48, 4.64, 9.65], [-12.2, 9.1, 10.67], [-13.94, 7.28, 11.4], [1.74, 5.36, 11.45], [-13.94, 8.3, 13.69], [1.74, 6.39, 13.79], [-12.2, 11.38, 14.39], [-12.24, 9.02, 15.45], [-13.95, 6.84, 15.91], [1.81, 4.62, 16.32], [1.66, 2.3, 17.32], [-12.46, 7.4, 18.26], [3.65, 5.2, 18.09], [-0.0, 1.46, 6.96], [-0.0, 6.42, 7.27], [-1.74, 4.59, 7.71], [-1.74, 2.25, 8.74], [0.0, 0.01, 9.24], [-0.0, 4.64, 9.65], [-0.0, 2.27, 10.67], [3.48, 7.28, 11.4], [-1.74, 5.36, 11.45], [-1.76, 1.46, 13.72], [-1.77, 6.37, 13.83], [-0.0, 4.57, 14.47], [-0.01, 2.2, 15.44], [3.53, 6.8, 15.95], [-1.71, 4.62, 16.4], [-1.71, 2.23, 17.37], [0.03, 0.49, 18.29], [0.11, 5.15, 18.16], [-1.43, 4.56, 31.31], [1.31, 4.16, 31.43], [-4.15, 4.97, 31.44], [-3.66, 3.59, 29.27], [-1.87, 5.94, 29.24], [-0.97, 3.19, 29.24], [-3.29, 6.02, 27.08], [-0.56, 5.76, 27.09], [-2.28, 3.37, 27.09], [-1.42, 4.55, 24.94], [1.38, 4.22, 24.91], [-4.22, 4.89, 24.97], [-3.66, 3.58, 22.86], [-1.9, 5.94, 22.81], [-0.97, 3.19, 22.77], [-3.32, 5.99, 20.68], [-0.69, 5.68, 20.65], [-2.26, 3.42, 20.67], [-5.16, 7.48, 31.31], [-2.43, 7.09, 31.43], [-7.89, 7.9, 31.44], [-7.4, 6.51, 29.27], [-5.61, 8.87, 29.24], [-4.71, 6.12, 29.24], [-7.02, 8.95, 27.08], [-4.3, 8.68, 27.09], [-6.02, 6.29, 27.09], [-5.16, 7.5, 24.95], [-2.36, 7.17, 24.95], [-7.97, 7.85, 24.94], [-7.36, 6.54, 22.84], [-5.61, 8.85, 22.74], [-4.67, 6.13, 22.83], [-7.0, 8.92, 20.56], [-4.28, 8.64, 20.57], [-5.95, 6.34, 20.73], [-5.91, 2.61, 31.31], [-3.17, 2.21, 31.43], [-3.41, 9.85, 31.44], [-2.92, 8.46, 29.27], [-6.35, 3.99, 29.24], [-0.23, 8.07, 29.24], [-7.77, 4.07, 27.08], [-5.04, 3.8, 27.09], [-1.54, 8.25, 27.09], [-5.9, 2.6, 24.95], [-3.1, 2.25, 24.95], [-3.47, 9.76, 24.95], [-2.94, 8.46, 22.8], [-6.34, 4.0, 22.83], [-0.26, 8.07, 22.79], [-7.74, 4.14, 20.72], [-5.07, 3.74, 20.72], [-1.53, 8.49, 20.62], [-8.9, 10.41, 31.31], [-6.16, 10.01, 31.43], [-11.62, 10.83, 31.44], [-11.13, 9.44, 29.27], [-9.34, 11.79, 29.24], [-8.44, 9.04, 29.24], [-10.76, 11.88, 27.08], [-8.03, 11.61, 27.09], [-9.75, 9.22, 27.09], [-8.89, 10.42, 24.92], [-6.1, 10.09, 24.94], [-11.69, 10.74, 24.9], [-11.12, 9.44, 22.71], [-9.34, 11.79, 22.74], [-8.43, 9.07, 22.71], [-10.77, 11.91, 20.55], [-8.05, 11.49, 20.64], [-9.7, 9.36, 20.48], [-9.64, 5.53, 31.31], [-6.91, 5.13, 31.43], [-12.37, 5.95, 31.44], [-6.65, 11.39, 29.27], [-10.09, 6.91, 29.24], [-9.19, 4.16, 29.24], [-11.5, 7.0, 27.08], [-8.78, 6.73, 27.09], [-5.27, 11.17, 27.09], [-9.63, 5.54, 24.94], [-6.85, 5.21, 24.96], [-12.44, 5.88, 24.93], [-6.64, 11.39, 22.8], [-10.09, 6.92, 22.82], [-9.17, 4.15, 22.83], [-11.42, 6.93, 20.67], [-8.77, 6.59, 20.77], [-5.18, 11.11, 20.68], [3.05, 6.51, 31.31], [-9.89, 12.94, 31.43], [0.33, 6.92, 31.44], [0.82, 5.54, 29.27], [2.61, 7.89, 29.24], [3.51, 5.14, 29.24], [1.19, 7.97, 27.08], [-1.31, 0.88, 27.09], [2.2, 5.32, 27.09], [3.06, 6.5, 24.92], [-9.83, 13.02, 24.91], [0.27, 6.83, 24.94], [0.79, 5.54, 22.76], [2.62, 7.88, 22.76], [3.51, 5.15, 22.72], [1.13, 8.04, 20.69], [-1.38, 0.97, 20.44], [2.19, 5.47, 20.61], [-13.38, 8.46, 31.31], [-10.64, 8.06, 31.43], [-0.42, 2.04, 31.44], [0.07, 0.66, 29.27], [1.86, 3.01, 29.24], [-12.92, 7.09, 29.24], [0.44, 3.09, 27.08], [-12.51, 9.66, 27.09], [-14.23, 7.27, 27.09], [-13.37, 8.47, 24.91], [-10.59, 8.17, 24.93], [-0.47, 1.94, 24.91], [0.06, 0.65, 22.71], [1.89, 3.0, 22.72], [-12.93, 7.09, 22.75], [0.43, 3.1, 20.64], [-12.54, 9.49, 20.48], [-14.18, 7.32, 20.49]], "relaxed_positions_A": [[-8.71, 8.29, 6.96], [-13.94, 6.42, 7.27], [-10.45, 11.42, 7.71], [-10.45, 9.07, 8.74], [-8.71, 6.84, 9.24], [-8.71, 11.47, 9.65], [-8.71, 9.1, 10.67], [-10.45, 7.28, 11.4], [-10.45, 12.19, 11.45], [-10.42, 8.3, 13.75], [-10.44, 13.24, 13.78], [-8.64, 11.39, 14.44], [-8.65, 9.01, 15.64], [-10.49, 6.85, 15.99], [-10.4, 11.4, 16.24], [-10.57, 9.11, 17.35], [-8.97, 7.55, 18.51], [-8.76, 12.17, 18.03], [-5.23, 8.29, 6.96], [-10.46, 6.42, 7.27], [-6.97, 11.42, 7.71], [-6.97, 9.07, 8.74], [-5.23, 6.84, 9.24], [-10.45, 4.64, 9.65], [-5.23, 9.1, 10.67], [-6.97, 7.28, 11.4], [-12.2, 5.36, 11.45], [-6.96, 8.25, 13.84], [-12.17, 6.39, 13.79], [-5.2, 11.39, 14.57], [-5.3, 9.01, 15.71], [-7.03, 6.85, 16.16], [-6.97, 11.42, 16.41], [-7.0, 9.1, 17.74], [-5.2, 7.34, 18.52], [-10.64, 5.56, 18.29], [-1.74, 8.29, 6.96], [-6.97, 6.42, 7.27], [-8.71, 4.59, 7.71], [-3.48, 9.07, 8.74], [-1.74, 6.84, 9.24], [-6.97, 4.64, 9.65], [-1.74, 9.1, 10.67], [-3.48, 7.28, 11.4], [-8.71, 5.36, 11.45], [-3.49, 8.3, 13.83], [-8.71, 6.35, 13.85], [-6.98, 4.58, 14.68], [-1.68, 9.0, 15.71], [-3.47, 6.85, 16.06], [-8.79, 4.65, 16.58], [-3.48, 9.04, 17.54], [-1.45, 7.14, 18.51], [-7.0, 5.37, 18.35], [1.74, 8.29, 6.96], [-3.49, 6.42, 7.27], [-5.23, 4.59, 7.71], [-0.0, 9.07, 8.74], [1.74, 6.84, 9.24], [-3.48, 4.64, 9.65], [-3.49, 2.27, 10.67], [0.0, 7.28, 11.4], [-5.23, 5.36, 11.45], [-0.02, 8.3, 13.8], [-5.22, 6.37, 13.85], [-3.5, 4.59, 14.58], [-3.5, 2.2, 15.59], [0.07, 6.81, 16.05], [-5.21, 4.59, 16.54], [0.14, 8.98, 17.63], [2.04, 7.16, 18.36], [-3.42, 5.4, 18.2], [-12.2, 8.29, 6.96], [3.48, 6.42, 7.27], [1.74, 4.59, 7.71], [-13.94, 9.07, 8.74], [-12.2, 6.84, 9.24], [3.48, 4.64, 9.65], [-12.2, 9.1, 10.67], [-13.94, 7.28, 11.4], [1.74, 5.36, 11.45], [-13.93, 8.32, 13.69], [1.74, 6.4, 13.79], [-12.19, 11.41, 14.41], [-12.24, 9.05, 15.47], [-13.95, 6.86, 15.91], [1.82, 4.62, 16.34], [1.66, 2.3, 17.33], [-12.44, 7.43, 18.28], [3.67, 5.2, 18.09], [-0.0, 1.46, 6.96], [-0.0, 6.42, 7.27], [-1.74, 4.59, 7.71], [-1.74, 2.25, 8.74], [0.0, 0.01, 9.24], [-0.0, 4.64, 9.65], [-0.0, 2.27, 10.67], [3.48, 7.28, 11.4], [-1.74, 5.36, 11.45], [-1.77, 1.49, 13.74], [-1.76, 6.39, 13.82], [-0.01, 4.6, 14.5], [-0.01, 2.21, 15.46], [3.54, 6.81, 15.97], [-1.7, 4.64, 16.44], [-1.69, 2.24, 17.39], [0.03, 0.5, 18.32], [0.14, 5.17, 18.19], [-1.44, 4.55, 31.4], [1.29, 4.15, 31.52], [-4.16, 4.96, 31.52], [-3.68, 3.58, 29.35], [-1.89, 5.93, 29.33], [-0.99, 3.18, 29.32], [-3.3, 6.01, 27.16], [-0.58, 5.75, 27.17], [-2.29, 3.36, 27.17], [-1.44, 4.55, 25.02], [1.37, 4.21, 24.98], [-4.25, 4.88, 25.04], [-3.65, 3.59, 22.9], [-1.9, 5.94, 22.86], [-0.99, 3.17, 22.82], [-3.32, 6.0, 20.72], [-0.71, 5.67, 20.66], [-2.25, 3.44, 20.7], [-5.17, 7.48, 31.4], [-2.44, 7.08, 31.52], [-7.9, 7.89, 31.52], [-7.41, 6.51, 29.35], [-5.62, 8.86, 29.33], [-4.72, 6.11, 29.32], [-7.04, 8.94, 27.16], [-4.31, 8.67, 27.17], [-6.03, 6.29, 27.17], [-5.17, 7.49, 25.02], [-2.35, 7.15, 25.02], [-7.99, 7.83, 25.0], [-7.38, 6.49, 22.87], [-5.63, 8.86, 22.8], [-4.7, 6.1, 22.88], [-7.02, 8.94, 20.61], [-4.3, 8.66, 20.58], [-5.95, 6.33, 20.73], [-5.92, 2.6, 31.4], [-3.19, 2.2, 31.52], [-3.42, 9.84, 31.52], [-2.93, 8.46, 29.35], [-6.37, 3.98, 29.33], [-0.24, 8.06, 29.32], [-7.78, 4.06, 27.16], [-5.06, 3.8, 27.17], [-1.55, 8.24, 27.17], [-5.91, 2.59, 25.03], [-3.09, 2.25, 25.01], [-3.5, 9.75, 25.02], [-2.96, 8.44, 22.86], [-6.35, 3.99, 22.88], [-0.28, 8.04, 22.85], [-7.76, 4.11, 20.78], [-5.12, 3.69, 20.77], [-1.59, 8.48, 20.62], [-8.91, 10.4, 31.4], [-6.17, 10.01, 31.52], [-11.63, 10.82, 31.52], [-11.14, 9.43, 29.35], [-9.35, 11.78, 29.33], [-8.45, 9.03, 29.32], [-10.77, 11.87, 27.16], [-8.04, 11.6, 27.17], [-9.76, 9.21, 27.17], [-8.9, 10.41, 24.99], [-6.1, 10.06, 25.01], [-11.7, 10.74, 24.97], [-11.14, 9.41, 22.78], [-9.36, 11.79, 22.79], [-8.46, 9.03, 22.76], [-10.77, 11.92, 20.56], [-8.07, 11.46, 20.69], [-9.75, 9.34, 20.49], [-9.65, 5.52, 31.4], [-6.92, 5.13, 31.52], [-12.38, 5.94, 31.52], [-6.66, 11.38, 29.35], [-10.1, 6.91, 29.33], [-9.2, 4.16, 29.32], [-11.52, 6.99, 27.16], [-8.79, 6.72, 27.17], [-5.28, 11.17, 27.17], [-9.65, 5.53, 25.02], [-6.84, 5.2, 25.03], [-12.47, 5.88, 25.0], [-6.66, 11.38, 22.87], [-10.09, 6.93, 22.86], [-9.19, 4.12, 22.89], [-11.43, 6.89, 20.71], [-8.8, 6.56, 20.76], [-5.17, 11.13, 20.73], [3.04, 6.5, 31.4], [-9.91, 12.93, 31.52], [0.32, 6.92, 31.52], [0.8, 5.53, 29.35], [2.59, 7.88, 29.33], [3.49, 5.13, 29.32], [1.18, 7.97, 27.16], [-1.32, 0.87, 27.17], [2.19, 5.31, 27.17], [3.05, 6.49, 24.99], [-9.85, 13.01, 24.97], [0.25, 6.83, 25.0], [0.78, 5.55, 22.81], [2.6, 7.89, 22.81], [3.5, 5.13, 22.76], [1.09, 8.04, 20.73], [-1.38, 1.03, 20.44], [2.18, 5.46, 20.65], [-13.39, 8.45, 31.4], [-10.65, 8.05, 31.52], [-0.43, 2.04, 31.52], [0.06, 0.65, 29.35], [1.85, 3.0, 29.33], [-12.93, 7.08, 29.32], [0.43, 3.09, 27.16], [-12.52, 9.65, 27.17], [-14.24, 7.26, 27.17], [-13.38, 8.46, 24.99], [-10.59, 8.15, 25.0], [-0.49, 1.94, 24.98], [0.05, 0.66, 22.75], [1.87, 3.01, 22.77], [-12.94, 7.07, 22.8], [0.44, 3.07, 20.7], [-12.54, 9.46, 20.51], [-14.2, 7.31, 20.49]], "largest_force_eV_per_A": 0.034}, "run_times": ["structure search with the learned potential PET-MAD and D3 (234 atoms): 317 s on 16 vCPUs (AMD EPYC).", "r²SCAN+rVV10 relaxation of a slab in our DFT code, 3 runs (108 to 234 atoms): 137 to 1,085 s each on 16 vCPUs (AMD EPYC, Intel Xeon).", "r²SCAN+rVV10 single point of a slab in our DFT code, 3 runs (108 to 234 atoms): 96 to 474 s each on 16 vCPUs (AMD EPYC)."]}